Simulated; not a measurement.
{"formula": "PbCuAsO4", "space_group": "P-1", "property": "effective masses", "method": {"name": "r²SCAN without spin–orbit coupling or phonons, as the bare bands' conductivity masses, averaged over each edge's carriers at 300 K", "program": "The DFT code and BoltzTraP2 26.3.1"}, "notes": ["A carrier's mass is the harmonic mean over directions.", "The distance to the next band is the least at one k-point, among the states within 0.1 eV of the edge.", "Spin–orbit coupling on its heavy atoms can change the masses markedly.", "Coordinates of k are in the reciprocal axes of the conventional cell.", "The remaining notes are on the crystal's structure and ground state.", "r²SCAN binds monovalent Cu in oxides too weakly against divalent Cu and the metal, by about 0.1 eV for each Cu atom in our test against measurement. So it makes Cu₂O unstable against CuO and Cu, though the real one is stable.", "r²SCAN puts Cu's and Ag's filled d levels too high, so such a compound's gap is typically 0.8 to 1.5 eV too narrow, and can close.", "With spin–orbit coupling a gap in r²SCAN is usually too narrow, so it needn't be nearer the real one than the gap without."], "caution": "Some of these results are doubtful; see the notes after them.", "structure": {"cell": {"a": 4.865, "b": 5.847, "c": 7.996, "alpha": 78.23, "beta": 74.97, "gamma": 84.06}, "sites": [["Pb", "2i", 0.0645, 0.2917, 0.3203], ["Cu", "2i", 0.377, 0.809, 0.9945], ["As", "2i", 0.4231, 0.2007, 0.6853], ["O", "2i", 0.2249, 0.3727, 0.5604], ["O", "2i", 0.2354, 0.9664, 0.8088], ["O", "2i", 0.2702, 0.9059, 0.4368], ["O", "2i", 0.4907, 0.3672, 0.8213]], "relaxed_in": "r²SCAN", "starting_structure": "a calculated one from the Materials Project"}, "values": {"electron_mass_mₑ": 0.77, "electron_masses_by_direction_mₑ": {"at 16° from [110]": 0.57, "at 29° from a": 0.7, "at 12° from the normal to the ab plane": 1.4}, "electron_density_of_states_mass_mₑ": 0.82, "effective_density_of_conduction_states_at_300_K_per_cm3": 1.9e+19, "conduction_bottom_at": "zone-boundary point k = (0.5, 0, 0)", "distance_to_the_next_conduction_band_eV": 1.02, "hole_mass_mₑ": 12, "hole_masses_by_direction_mₑ": {"along [110]": 6.1, "at 18° from [10−1]": 17, "at 10° from [1−11]": 30}, "hole_density_of_states_mass_mₑ": 12, "effective_density_of_valence_states_at_300_K_per_cm3": 1.1e+21, "valence_top_at": "near k = (−0.41, 0.38, 0.3)", "distance_to_the_next_valence_band_eV": 0.42}, "ground_state": {"method": "r²SCAN", "program": "dft", "energy_above_hull_meV_per_atom": 5, "magnetic_order": "none"}, "notes_on_the_results": {"on_the_method": {"known_error": "We have no test on bands as narrow as its holes', whose masses depend strongly on the functional, and whose real carriers often hop as small polarons."}}, "run_times": {"this_property": ["r²SCAN single point with band energies, 5 runs (14 atoms, 60 k-points): from 11 s (bands at 264 k-points) to 16 s (bands at 320 k-points) on 16 vCPUs (AMD EPYC), summing to 67 s.", "r²SCAN single point with band energies (14 atoms, 60 k-points, bands at 1 k-point): 13 s on 4 vCPUs (AMD EPYC).", "BoltzTraP2, band interpolation and Boltzmann transport (14 atoms, 3 bands, 678 irreducible k-points): 12 s on 4 vCPUs (AMD EPYC).", "Together these used 20 vCPU-minutes."]}}